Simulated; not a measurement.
{"material": "amorphous Hf₀.₆Ga₀.₄O₁.₁N₀.₄₇ on 4H-SiC", "family": "amorphous insulators on GaN and silicon carbide", "design": {"channel": "4H-SiC", "host": "Hf", "guest": "Ga", "share": 0.4, "nitrogen": 0.3}, "what": "one periodic stack of amorphous Hf₀.₆Ga₀.₄O₁.₁N₀.₄₇ and 4H-SiC(0001), with two interfaces", "formula": "Ga16Hf24C120H24N22O51Si120", "method": "Quenched from the melt with the learned potential PET-MAD, and partly relaxed in r²SCAN with the channel's inner planes held. The barriers use this stack's line-up, HSE06 edges for the channel, and dielectric-dependent PBE0 edges for the vibrating glass. The channel is two mirrored halves, whose backs are capped with hydrogen and face each other across a gap.", "check_against_measurements": {"summary": "Barriers for holes were compared with 18 photoemission values from three groups, mostly of simple oxides on GaN. A change of insulator within one group's values was 0.63 eV off, against 1.03 eV for predicting no change, but among the metal oxides alone it was hardly better than predicting no change. Barriers for electrons failed the same check (1.6 eV off, no better than no change), and oxynitrides, the interface's own dipole and the other properties are unchecked.", "properties": {"barrier for holes": {"bar": "missed, with an error in a change of 0.63 eV, where 0.5 was allowed and predicting no change gives 1.03", "least_change_taken_as_resolved": "0.65 eV"}}, "failed": {"barrier for electrons": "an error in a change of 1.63 eV, against a bar of 0.50 and 1.60 for predicting no change"}}, "known_limit": "Against 12 measured cases on GaN and SiC, ten of this method's conduction edges were within about 0.8 eV, as often high as low. MgO's was about 3 eV too low, and that of an oxide of Al and Ti 1.5 eV too high. So a change in the barrier for electrons between insulators was no better than predicting none.", "caveats": ["By our own rule, a cell is partly crystallised if its cations' strongest Bragg peak is over half a perfect crystal's. Glassy ones have 0.15 to 0.4 of it, and some lie between.", "The hybrid's gaps of these glasses can miss those of real films by about 2 eV either way. Silica's is 9.9 eV against a measured 8.9 (Afanas'ev and Stesmans, 2000), and MgO's barriers on GaN are 2.3 eV for holes and 0.1 for electrons, against a measured 1.2 and 2.8 (Supardan and colleagues, 2019)."], "against_photoemission": "This very pair wasn't compared. In the check's HfO₂ on 4H-SiC, the insulator's conduction edge over the channel's valence edge is 0.23 eV above one group's measured value, and the barrier for holes is 0.57 eV above one group's measured value. Nitrogen moves the valence edge, and this design may miss by another amount.", "quench_ps": 13.8, "partly_crystallised": false, "strongest_bragg_peak_of_the_cations": 0.277, "barriers_ev": {"electrons": 0.1, "holes": 1.074}, "r2scan_gap_at_one_k_point_ev": 2.127, "largest_force_left_ev_angstrom": 0.116, "structure_from_learned_potential": {"lattice_angstrom": [[9.228, 5.328, 0.0], [-9.228, 5.328, 0.0], [0.0, 0.0, 43.997]], "sites_fractional": [["Si", 0.996, 0.4998, 0.6217], ["Si", 0.1619, 0.8309, 0.6232], ["Si", 0.9974, 0.0019, 0.6238], ["Si", 0.1643, 0.3355, 0.6225], ["Si", 0.3308, 0.6678, 0.6235], ["Si", 0.3276, 0.1682, 0.6249], ["Si", 0.4978, 0.5005, 0.623], ["Si", 0.6629, 0.836, 0.623], ["Si", 0.4963, 0.001, 0.6208], ["Si", 0.6635, 0.339, 0.6238], ["Si", 0.83, 0.668, 0.6233], ["Si", 0.8294, 0.1699, 0.624], ["C", 0.1653, 0.6676, 0.6084], ["C", 0.3279, 0.0005, 0.6096], ["C", 0.1631, 0.1676, 0.6089], ["C", 0.3323, 0.5024, 0.609], ["C", 0.4963, 0.8333, 0.6082], ["C", 0.4955, 0.3339, 0.6092], ["C", 0.6635, 0.668, 0.6093], ["C", 0.8311, 0.0019, 0.6092], ["C", 0.6639, 0.1709, 0.6087], ["C", 0.8303, 0.5024, 0.6085], ["C", 0.9976, 0.8347, 0.6091], ["C", 0.9972, 0.3336, 0.6086], ["Si", 0.1668, 0.6672, 0.5656], ["Si", 0.3319, 0.0002, 0.566], ["Si", 0.166, 0.1666, 0.566], ["Si", 0.3333, 0.5004, 0.5658], ["Si", 0.4994, 0.833, 0.5655], ["Si", 0.499, 0.3332, 0.5661], ["Si", 0.6661, 0.6668, 0.5659], ["Si", 0.8332, 0.0005, 0.5661], ["Si", 0.6666, 0.1678, 0.5658], ["Si", 0.8326, 0.5004, 0.5657], ["Si", 0.9996, 0.8336, 0.566], ["Si", 0.9993, 0.3329, 0.5657], ["C", 0.1667, 0.5, 0.5515], ["C", 0.3333, 0.8333, 0.5515], ["C", 0.1667, 1.0, 0.5515], ["C", 0.3333, 0.3333, 0.5515], ["C", 0.5, 0.6667, 0.5515], ["C", 0.5, 0.1667, 0.5515], ["C", 0.6667, 0.5, 0.5515], ["C", 0.8333, 0.8333, 0.5515], ["C", 0.6667, 1.0, 0.5515], ["C", 0.8333, 0.3333, 0.5515], ["C", 0.0, 0.6667, 0.5515], ["C", 0.0, 0.1667, 0.5515], ["Si", 0.1667, 0.5, 0.5084], ["Si", 0.3333, 0.8333, 0.5084], ["Si", 0.1667, 1.0, 0.5084], ["Si", 0.3333, 0.3333, 0.5084], ["Si", 0.5, 0.6667, 0.5084], ["Si", 0.5, 0.1667, 0.5084], ["Si", 0.6667, 0.5, 0.5084], ["Si", 0.8333, 0.8333, 0.5084], ["Si", 0.6667, 1.0, 0.5084], ["Si", 0.8333, 0.3333, 0.5084], ["Si", 0.0, 0.6667, 0.5084], ["Si", 0.0, 0.1667, 0.5084], ["C", 0.1667, 0.6667, 0.4941], ["C", 0.3333, 0.0, 0.4941], ["C", 0.1667, 0.1667, 0.4941], ["C", 0.3333, 0.5, 0.4941], ["C", 0.5, 0.8333, 0.4941], ["C", 0.5, 0.3333, 0.4941], ["C", 0.6667, 0.6667, 0.4941], ["C", 0.8333, 0.0, 0.4941], ["C", 0.6667, 0.1667, 0.4941], ["C", 0.8333, 0.5, 0.4941], ["C", 0.0, 0.8333, 0.4941], ["C", 0.0, 0.3333, 0.4941], ["Si", 0.1667, 0.6667, 0.4512], ["Si", 0.3333, 0.0, 0.4512], ["Si", 0.1667, 0.1667, 0.4512], ["Si", 0.3333, 0.5, 0.4512], ["Si", 0.5, 0.8333, 0.4512], ["Si", 0.5, 0.3333, 0.4512], ["Si", 0.6667, 0.6667, 0.4512], ["Si", 0.8333, 0.0, 0.4512], ["Si", 0.6667, 0.1667, 0.4512], ["Si", 0.8333, 0.5, 0.4512], ["Si", 0.0, 0.8333, 0.4512], ["Si", 0.0, 0.3333, 0.4512], ["C", 1.0, 0.5, 0.437], ["C", 0.1667, 0.8333, 0.437], ["C", 0.0, 0.0, 0.437], ["C", 0.1667, 0.3333, 0.437], ["C", 0.3333, 0.6667, 0.437], ["C", 0.3333, 0.1667, 0.437], ["C", 0.5, 0.5, 0.437], ["C", 0.6667, 0.8333, 0.437], ["C", 0.5, 1.0, 0.437], ["C", 0.6667, 0.3333, 0.437], ["C", 0.8333, 0.6667, 0.437], ["C", 0.8333, 0.1667, 0.437], ["Si", 1.0, 0.5, 0.394], ["Si", 0.1667, 0.8333, 0.394], ["Si", 0.0, 0.0, 0.394], ["Si", 0.1667, 0.3333, 0.394], ["Si", 0.3333, 0.6667, 0.394], ["Si", 0.3333, 0.1667, 0.394], ["Si", 0.5, 0.5, 0.394], ["Si", 0.6667, 0.8333, 0.394], ["Si", 0.5, 1.0, 0.394], ["Si", 0.6667, 0.3333, 0.394], ["Si", 0.8333, 0.6667, 0.394], ["Si", 0.8333, 0.1667, 0.394], ["C", 0.1667, 0.6667, 0.3796], ["C", 0.3333, 0.0, 0.3796], ["C", 0.1667, 0.1667, 0.3796], ["C", 0.3333, 0.5, 0.3796], ["C", 0.5, 0.8333, 0.3796], ["C", 0.5, 0.3333, 0.3796], ["C", 0.6667, 0.6667, 0.3796], ["C", 0.8333, 0.0, 0.3796], ["C", 0.6667, 0.1667, 0.3796], ["C", 0.8333, 0.5, 0.3796], ["C", 0.0, 0.8333, 0.3796], ["C", 0.0, 0.3333, 0.3796], ["H", 0.1667, 0.6667, 0.3553], ["H", 0.3333, 0.0, 0.3553], ["H", 0.1667, 0.1667, 0.3553], ["H", 0.3333, 0.5, 0.3553], ["H", 0.5, 0.8333, 0.3553], ["H", 0.5, 0.3333, 0.3553], ["H", 0.6667, 0.6667, 0.3553], ["H", 0.8333, 0.0, 0.3553], ["H", 0.6667, 0.1667, 0.3553], ["H", 0.8333, 0.5, 0.3553], ["H", 0.0, 0.8333, 0.3553], ["H", 0.0, 0.3333, 0.3553], ["Si", 0.9965, 0.4952, 0.0013], ["Si", 0.1651, 0.827, 0.0014], ["Si", 0.0054, 0.9955, 0.9972], ["Si", 0.1643, 0.3303, 0.0013], ["Si", 0.3265, 0.6608, 0.9986], ["Si", 0.3335, 0.1623, 0.0011], ["Si", 0.5007, 0.497, 0.0002], ["Si", 0.6692, 0.8328, 0.9991], ["Si", 0.4978, 0.9945, 0.9994], ["Si", 0.6657, 0.3258, 0.9992], ["Si", 0.8371, 0.6659, 0.0004], ["Si", 0.8338, 0.1597, 1.0], ["C", 0.1649, 0.6612, 0.0149], ["C", 0.3329, 0.9963, 0.0146], ["C", 0.1669, 0.1634, 0.0139], ["C", 0.3338, 0.4979, 0.014], ["C", 0.498, 0.8279, 0.013], ["C", 0.5008, 0.3304, 0.0139], ["C", 0.6668, 0.6646, 0.0137], ["C", 0.8369, 0.9961, 0.0132], ["C", 0.6666, 0.1609, 0.0137], ["C", 0.8296, 0.4953, 0.0146], ["C", 0.0008, 0.8316, 0.0147], ["C", 0.9973, 0.3278, 0.0149], ["Si", 0.1667, 0.6658, 0.0575], ["Si", 0.3333, 0.9994, 0.0574], ["Si", 0.1662, 0.1656, 0.057], ["Si", 0.3338, 0.5002, 0.0572], ["Si", 0.4995, 0.8322, 0.0565], ["Si", 0.5006, 0.3333, 0.0572], ["Si", 0.6665, 0.6664, 0.057], ["Si", 0.8342, 0.9992, 0.0567], ["Si", 0.6669, 0.1658, 0.0569], ["Si", 0.8324, 0.4991, 0.0572], ["Si", 0.9999, 0.8334, 0.0573], ["Si", 0.9992, 0.3322, 0.0575], ["C", 0.1667, 0.5, 0.0714], ["C", 0.3333, 0.8333, 0.0714], ["C", 0.1667, 1.0, 0.0714], ["C", 0.3333, 0.3333, 0.0714], ["C", 0.5, 0.6667, 0.0714], ["C", 0.5, 0.1667, 0.0714], ["C", 0.6667, 0.5, 0.0714], ["C", 0.8333, 0.8333, 0.0714], ["C", 0.6667, 1.0, 0.0714], ["C", 0.8333, 0.3333, 0.0714], ["C", 0.0, 0.6667, 0.0714], ["C", 0.0, 0.1667, 0.0714], ["Si", 0.1667, 0.5, 0.1145], ["Si", 0.3333, 0.8333, 0.1145], ["Si", 0.1667, 1.0, 0.1145], ["Si", 0.3333, 0.3333, 0.1145], ["Si", 0.5, 0.6667, 0.1145], ["Si", 0.5, 0.1667, 0.1145], ["Si", 0.6667, 0.5, 0.1145], ["Si", 0.8333, 0.8333, 0.1145], ["Si", 0.6667, 1.0, 0.1145], ["Si", 0.8333, 0.3333, 0.1145], ["Si", 0.0, 0.6667, 0.1145], ["Si", 0.0, 0.1667, 0.1145], ["C", 0.1667, 0.6667, 0.1288], ["C", 0.3333, 0.0, 0.1288], ["C", 0.1667, 0.1667, 0.1288], ["C", 0.3333, 0.5, 0.1288], ["C", 0.5, 0.8333, 0.1288], ["C", 0.5, 0.3333, 0.1288], ["C", 0.6667, 0.6667, 0.1288], ["C", 0.8333, 0.0, 0.1288], ["C", 0.6667, 0.1667, 0.1288], ["C", 0.8333, 0.5, 0.1288], ["C", 0.0, 0.8333, 0.1288], ["C", 0.0, 0.3333, 0.1288], ["Si", 0.1667, 0.6667, 0.1717], ["Si", 0.3333, 0.0, 0.1717], ["Si", 0.1667, 0.1667, 0.1717], ["Si", 0.3333, 0.5, 0.1717], ["Si", 0.5, 0.8333, 0.1717], ["Si", 0.5, 0.3333, 0.1717], ["Si", 0.6667, 0.6667, 0.1717], ["Si", 0.8333, 0.0, 0.1717], ["Si", 0.6667, 0.1667, 0.1717], ["Si", 0.8333, 0.5, 0.1717], ["Si", 0.0, 0.8333, 0.1717], ["Si", 0.0, 0.3333, 0.1717], ["C", 1.0, 0.5, 0.1859], ["C", 0.1667, 0.8333, 0.1859], ["C", 0.0, 0.0, 0.1859], ["C", 0.1667, 0.3333, 0.1859], ["C", 0.3333, 0.6667, 0.1859], ["C", 0.3333, 0.1667, 0.1859], ["C", 0.5, 0.5, 0.1859], ["C", 0.6667, 0.8333, 0.1859], ["C", 0.5, 1.0, 0.1859], ["C", 0.6667, 0.3333, 0.1859], ["C", 0.8333, 0.6667, 0.1859], ["C", 0.8333, 0.1667, 0.1859], ["Si", 1.0, 0.5, 0.2289], ["Si", 0.1667, 0.8333, 0.2289], ["Si", 0.0, 0.0, 0.2289], ["Si", 0.1667, 0.3333, 0.2289], ["Si", 0.3333, 0.6667, 0.2289], ["Si", 0.3333, 0.1667, 0.2289], ["Si", 0.5, 0.5, 0.2289], ["Si", 0.6667, 0.8333, 0.2289], ["Si", 0.5, 1.0, 0.2289], ["Si", 0.6667, 0.3333, 0.2289], ["Si", 0.8333, 0.6667, 0.2289], ["Si", 0.8333, 0.1667, 0.2289], ["C", 0.1667, 0.6667, 0.2432], ["C", 0.3333, 0.0, 0.2432], ["C", 0.1667, 0.1667, 0.2432], ["C", 0.3333, 0.5, 0.2432], ["C", 0.5, 0.8333, 0.2432], ["C", 0.5, 0.3333, 0.2432], ["C", 0.6667, 0.6667, 0.2432], ["C", 0.8333, 0.0, 0.2432], ["C", 0.6667, 0.1667, 0.2432], ["C", 0.8333, 0.5, 0.2432], ["C", 0.0, 0.8333, 0.2432], ["C", 0.0, 0.3333, 0.2432], ["H", 0.1667, 0.6667, 0.2676], ["H", 0.3333, 0.0, 0.2676], ["H", 0.1667, 0.1667, 0.2676], ["H", 0.3333, 0.5, 0.2676], ["H", 0.5, 0.8333, 0.2676], ["H", 0.5, 0.3333, 0.2676], ["H", 0.6667, 0.6667, 0.2676], ["H", 0.8333, 0.0, 0.2676], ["H", 0.6667, 0.1667, 0.2676], ["H", 0.8333, 0.5, 0.2676], ["H", 0.0, 0.8333, 0.2676], ["H", 0.0, 0.3333, 0.2676], ["Ga", 0.3319, 0.7839, 0.7597], ["O", 0.8302, 0.6748, 0.6607], ["O", 0.3643, 0.6508, 0.8231], ["O", 0.1462, 0.8112, 0.6614], ["O", 0.7428, 0.517, 0.9074], ["Ga", 0.6592, 0.1801, 0.6767], ["Hf", 0.8898, 0.9133, 0.8624], ["O", 0.1605, 0.8163, 0.9649], ["O", 0.5087, 0.414, 0.8561], ["O", 0.8854, 0.2368, 0.8421], ["N", 0.1378, 0.7664, 0.8433], ["O", 0.1544, 0.9834, 0.7151], ["Hf", 0.6465, 0.3617, 0.8784], ["O", 0.3417, 0.1698, 0.9631], ["O", 0.5207, 0.1247, 0.7687], ["Hf", 0.844, 0.9787, 0.9342], ["Hf", 0.4413, 0.3893, 0.745], ["O", 0.2684, 0.167, 0.7573], ["O", 0.892, 0.8424, 0.9055], ["O", 0.481, 0.2648, 0.7177], ["O", 0.834, 0.1523, 0.9616], ["O", 0.703, 0.9551, 0.7122], ["Hf", 0.065, 0.8464, 0.9299], ["Hf", 0.9808, 0.5272, 0.7532], ["N", 0.3491, 0.161, 0.8253], ["Hf", 0.362, 0.0535, 0.7337], ["O", 0.0198, 0.1553, 0.7155], ["O", 0.6228, 0.5483, 0.7236], ["O", 0.072, 0.6657, 0.9072], ["N", 0.3324, 0.6692, 0.6638], ["O", 0.9391, 0.6845, 0.7755], ["Ga", 0.6871, 0.5037, 0.9458], ["Hf", 0.7827, 0.3356, 0.8119], ["Hf", 0.9842, 0.8153, 0.6886], ["O", 0.0866, 0.4766, 0.7192], ["Ga", 0.0189, 0.5985, 0.8658], ["O", 0.9842, 0.4826, 0.8009], ["Hf", 0.6624, 0.7702, 0.739], ["N", 0.8316, 0.0559, 0.8908], ["N", 0.8187, 0.1689, 0.6629], ["Ga", 0.8317, 0.3152, 0.9441], ["N", 0.672, 0.4332, 0.7946], ["Ga", 0.1192, 0.3374, 0.7369], ["N", 0.225, 0.3419, 0.9004], ["N", 0.5345, 0.8591, 0.7644], ["Ga", 0.3131, 0.7831, 0.8413], ["N", 0.669, 0.8345, 0.9592], ["O", 0.3152, 0.8263, 0.717], ["Ga", 0.1715, 0.1887, 0.6829], ["Ga", 0.5944, 0.4293, 0.6885], ["Ga", 0.4193, 0.0439, 0.806], ["N", 0.6614, 0.3176, 0.9591], ["Ga", 0.7699, 0.632, 0.7997], ["O", 0.8233, 0.9972, 0.7609], ["Hf", 0.0777, 0.8336, 0.8044], ["O", 0.6265, 0.2201, 0.8428], ["O", 0.8708, 0.8349, 0.724], ["N", 0.9889, 0.4827, 0.9631], ["O", 0.3158, 0.1707, 0.6619], ["N", 0.0142, 0.9898, 0.9579], ["Ga", 0.3557, 0.5187, 0.684], ["O", 0.4399, 0.2733, 0.9064], ["Hf", 0.2055, 0.2024, 0.7997], ["Hf", 0.455, 0.1069, 0.9305], ["Hf", 0.6894, 0.0966, 0.7506], ["O", 0.6588, 0.8474, 0.6603], ["Hf", 0.1646, 0.4714, 0.8106], ["O", 0.5565, 0.0733, 0.7123], ["Hf", 0.1397, 0.6324, 0.6879], ["O", 0.8335, 0.4703, 0.8537], ["O", 0.1662, 0.3322, 0.9641], ["N", 0.6616, 0.3423, 0.6629], ["Hf", 0.497, 0.8581, 0.6909], ["O", 0.2002, 0.5967, 0.7698], ["N", 0.2627, 0.9039, 0.7773], ["O", 0.9563, 0.353, 0.9103], ["O", 0.7452, 0.1401, 0.7952], ["O", 0.6177, 0.1636, 0.8994], ["N", 0.0779, 0.2846, 0.7796], ["O", 0.4895, 0.9986, 0.9625], ["O", 0.3896, 0.4136, 0.7889], ["Hf", 0.0284, 0.2729, 0.8765], ["N", 0.9982, 0.0045, 0.6642], ["Hf", 0.13, 0.5397, 0.9309], ["O", 0.4972, 0.9993, 0.6582], ["Ga", 0.5006, 0.3603, 0.8152], ["O", 0.2017, 0.3233, 0.8372], ["N", 0.0309, 0.9989, 0.7952], ["Hf", 0.0233, 0.0152, 0.7462], ["O", 0.8423, 0.6672, 0.9631], ["O", 0.4808, 0.6826, 0.7134], ["N", 0.5043, 0.5002, 0.9585], ["O", 0.1796, 0.3451, 0.6599], ["N", 0.7513, 0.9383, 0.832], ["Ga", 0.8858, 0.0778, 0.8003], ["Hf", 0.3002, 0.2454, 0.869], ["O", 0.0835, 0.0851, 0.8644], ["Hf", 0.6914, 0.0748, 0.8584], ["N", 0.3175, 0.648, 0.9585], ["Ga", 0.8378, 0.0207, 0.6793], ["O", 0.2564, 0.9864, 0.9123], ["O", 0.4977, 0.4989, 0.6616], ["N", 0.2908, 0.3759, 0.715], ["O", 0.8229, 0.324, 0.7486], ["N", 0.4888, 0.9401, 0.8326], ["O", 0.0011, 0.6629, 0.7155], ["Ga", 0.4975, 0.6752, 0.9499], ["O", 0.8732, 0.7518, 0.8328], ["Hf", 0.5639, 0.8085, 0.8071], ["Hf", 0.3136, 0.3216, 0.9386], ["O", 0.6556, 0.7016, 0.7833], ["O", 0.1107, 0.4883, 0.8581], ["O", 0.0016, 0.5052, 0.6585]]}, "structure_after_r2scan": {"lattice_angstrom": [[9.228, 5.328, 0.0], [-9.228, 5.328, 0.0], [0.0, 0.0, 43.997]], "sites_fractional": [["Si", 0.9973, 0.5005, 0.6217], ["Si", 0.1633, 0.8314, 0.623], ["Si", 0.9991, 0.003, 0.6236], ["Si", 0.1659, 0.3368, 0.6224], ["Si", 0.3325, 0.6687, 0.6235], ["Si", 0.329, 0.1693, 0.6246], ["Si", 0.4992, 0.5012, 0.6226], ["Si", 0.664, 0.8366, 0.6227], ["Si", 0.4974, 0.002, 0.621], ["Si", 0.6653, 0.3395, 0.6234], ["Si", 0.8316, 0.6692, 0.6232], ["Si", 0.8307, 0.1707, 0.6237], ["C", 0.1664, 0.6681, 0.6084], ["C", 0.3292, 0.0014, 0.6096], ["C", 0.1644, 0.1687, 0.6087], ["C", 0.3338, 0.5033, 0.6089], ["C", 0.4976, 0.8345, 0.6082], ["C", 0.497, 0.3346, 0.609], ["C", 0.665, 0.6689, 0.6092], ["C", 0.8324, 0.0025, 0.6091], ["C", 0.6647, 0.1711, 0.6085], ["C", 0.8319, 0.5035, 0.6085], ["C", 0.9991, 0.8357, 0.6092], ["C", 0.9985, 0.3346, 0.6084], ["Si", 0.1671, 0.6671, 0.5656], ["Si", 0.3321, 0.0003, 0.566], ["Si", 0.1661, 0.1667, 0.5659], ["Si", 0.3336, 0.5007, 0.5658], ["Si", 0.4994, 0.833, 0.5655], ["Si", 0.4992, 0.3332, 0.566], ["Si", 0.6664, 0.667, 0.5659], ["Si", 0.8335, 0.0006, 0.566], ["Si", 0.6667, 0.1679, 0.5657], ["Si", 0.8329, 0.5006, 0.5657], ["Si", 0.9999, 0.8338, 0.5659], ["Si", 0.9995, 0.3329, 0.5657], ["C", 0.1667, 0.5, 0.5515], ["C", 0.3333, 0.8333, 0.5515], ["C", 0.1667, 1.0, 0.5515], ["C", 0.3333, 0.3333, 0.5515], ["C", 0.5, 0.6667, 0.5515], ["C", 0.5, 0.1667, 0.5515], ["C", 0.6667, 0.5, 0.5515], ["C", 0.8333, 0.8333, 0.5515], ["C", 0.6667, 1.0, 0.5515], ["C", 0.8333, 0.3333, 0.5515], ["C", 0.0, 0.6667, 0.5515], ["C", 0.0, 0.1667, 0.5515], ["Si", 0.1667, 0.5, 0.5084], ["Si", 0.3333, 0.8333, 0.5084], ["Si", 0.1667, 1.0, 0.5084], ["Si", 0.3333, 0.3333, 0.5084], ["Si", 0.5, 0.6667, 0.5084], ["Si", 0.5, 0.1667, 0.5084], ["Si", 0.6667, 0.5, 0.5084], ["Si", 0.8333, 0.8333, 0.5084], ["Si", 0.6667, 1.0, 0.5084], ["Si", 0.8333, 0.3333, 0.5084], ["Si", 0.0, 0.6667, 0.5084], ["Si", 0.0, 0.1667, 0.5084], ["C", 0.1667, 0.6667, 0.4941], ["C", 0.3333, 0.0, 0.4941], ["C", 0.1667, 0.1667, 0.4941], ["C", 0.3333, 0.5, 0.4941], ["C", 0.5, 0.8333, 0.4941], ["C", 0.5, 0.3333, 0.4941], ["C", 0.6667, 0.6667, 0.4941], ["C", 0.8333, 0.0, 0.4941], ["C", 0.6667, 0.1667, 0.4941], ["C", 0.8333, 0.5, 0.4941], ["C", 0.0, 0.8333, 0.4941], ["C", 0.0, 0.3333, 0.4941], ["Si", 0.1667, 0.6667, 0.4512], ["Si", 0.3333, 0.0, 0.4512], ["Si", 0.1667, 0.1667, 0.4512], ["Si", 0.3333, 0.5, 0.4512], ["Si", 0.5, 0.8333, 0.4512], ["Si", 0.5, 0.3333, 0.4512], ["Si", 0.6667, 0.6667, 0.4512], ["Si", 0.8333, 0.0, 0.4512], ["Si", 0.6667, 0.1667, 0.4512], ["Si", 0.8333, 0.5, 0.4512], ["Si", 0.0, 0.8333, 0.4512], ["Si", 0.0, 0.3333, 0.4512], ["C", 1.0, 0.5, 0.437], ["C", 0.1667, 0.8333, 0.437], ["C", 0.0, 0.0, 0.437], ["C", 0.1667, 0.3333, 0.437], ["C", 0.3333, 0.6667, 0.437], ["C", 0.3333, 0.1667, 0.437], ["C", 0.5, 0.5, 0.437], ["C", 0.6667, 0.8333, 0.437], ["C", 0.5, 1.0, 0.437], ["C", 0.6667, 0.3333, 0.437], ["C", 0.8333, 0.6667, 0.437], ["C", 0.8333, 0.1667, 0.437], ["Si", 1.0, 0.5, 0.394], ["Si", 0.1667, 0.8333, 0.394], ["Si", 0.0, 0.0, 0.394], ["Si", 0.1667, 0.3333, 0.394], ["Si", 0.3333, 0.6667, 0.394], ["Si", 0.3333, 0.1667, 0.394], ["Si", 0.5, 0.5, 0.394], ["Si", 0.6667, 0.8333, 0.394], ["Si", 0.5, 1.0, 0.394], ["Si", 0.6667, 0.3333, 0.394], ["Si", 0.8333, 0.6667, 0.394], ["Si", 0.8333, 0.1667, 0.394], ["C", 0.1667, 0.6667, 0.3796], ["C", 0.3333, 0.0, 0.3796], ["C", 0.1667, 0.1667, 0.3796], ["C", 0.3333, 0.5, 0.3796], ["C", 0.5, 0.8333, 0.3796], ["C", 0.5, 0.3333, 0.3796], ["C", 0.6667, 0.6667, 0.3796], ["C", 0.8333, 0.0, 0.3796], ["C", 0.6667, 0.1667, 0.3796], ["C", 0.8333, 0.5, 0.3796], ["C", 0.0, 0.8333, 0.3796], ["C", 0.0, 0.3333, 0.3796], ["H", 0.1667, 0.6667, 0.3553], ["H", 0.3333, 0.0, 0.3553], ["H", 0.1667, 0.1667, 0.3553], ["H", 0.3333, 0.5, 0.3553], ["H", 0.5, 0.8333, 0.3553], ["H", 0.5, 0.3333, 0.3553], ["H", 0.6667, 0.6667, 0.3553], ["H", 0.8333, 0.0, 0.3553], ["H", 0.6667, 0.1667, 0.3553], ["H", 0.8333, 0.5, 0.3553], ["H", 0.0, 0.8333, 0.3553], ["H", 0.0, 0.3333, 0.3553], ["Si", 0.9984, 0.4966, 0.0012], ["Si", 0.1664, 0.8281, 0.0015], ["Si", 0.0071, 0.9971, 0.9974], ["Si", 0.1659, 0.3314, 0.0012], ["Si", 0.3286, 0.6625, 0.9984], ["Si", 0.3349, 0.1633, 0.001], ["Si", 0.5017, 0.4979, 0.0002], ["Si", 0.6706, 0.8339, 0.9988], ["Si", 0.4992, 0.9959, 0.9993], ["Si", 0.667, 0.3268, 0.999], ["Si", 0.8385, 0.6667, 0.0003], ["Si", 0.8353, 0.1614, 0.0001], ["C", 0.1664, 0.6624, 0.0149], ["C", 0.3342, 0.9973, 0.0144], ["C", 0.1686, 0.1649, 0.0139], ["C", 0.3347, 0.4988, 0.014], ["C", 0.4997, 0.8296, 0.0129], ["C", 0.5021, 0.3312, 0.0138], ["C", 0.6685, 0.6656, 0.0136], ["C", 0.8381, 0.9975, 0.0131], ["C", 0.6679, 0.162, 0.0136], ["C", 0.8311, 0.4963, 0.0145], ["C", 0.002, 0.8322, 0.0147], ["C", 0.999, 0.3291, 0.0148], ["Si", 0.167, 0.6658, 0.0574], ["Si", 0.3334, 0.9995, 0.0573], ["Si", 0.1665, 0.1657, 0.057], ["Si", 0.3339, 0.5003, 0.0571], ["Si", 0.4997, 0.8324, 0.0565], ["Si", 0.5008, 0.3335, 0.0571], ["Si", 0.6668, 0.6665, 0.0569], ["Si", 0.8343, 0.9993, 0.0567], ["Si", 0.667, 0.166, 0.0569], ["Si", 0.8325, 0.4991, 0.0572], ["Si", 0.0, 0.8334, 0.0572], ["Si", 0.9995, 0.3322, 0.0574], ["C", 0.1667, 0.5, 0.0714], ["C", 0.3333, 0.8333, 0.0714], ["C", 0.1667, 1.0, 0.0714], ["C", 0.3333, 0.3333, 0.0714], ["C", 0.5, 0.6667, 0.0714], ["C", 0.5, 0.1667, 0.0714], ["C", 0.6667, 0.5, 0.0714], ["C", 0.8333, 0.8333, 0.0714], ["C", 0.6667, 1.0, 0.0714], ["C", 0.8333, 0.3333, 0.0714], ["C", 0.0, 0.6667, 0.0714], ["C", 0.0, 0.1667, 0.0714], ["Si", 0.1667, 0.5, 0.1145], ["Si", 0.3333, 0.8333, 0.1145], ["Si", 0.1667, 1.0, 0.1145], ["Si", 0.3333, 0.3333, 0.1145], ["Si", 0.5, 0.6667, 0.1145], ["Si", 0.5, 0.1667, 0.1145], ["Si", 0.6667, 0.5, 0.1145], ["Si", 0.8333, 0.8333, 0.1145], ["Si", 0.6667, 1.0, 0.1145], ["Si", 0.8333, 0.3333, 0.1145], ["Si", 0.0, 0.6667, 0.1145], ["Si", 0.0, 0.1667, 0.1145], ["C", 0.1667, 0.6667, 0.1288], ["C", 0.3333, 0.0, 0.1288], ["C", 0.1667, 0.1667, 0.1288], ["C", 0.3333, 0.5, 0.1288], ["C", 0.5, 0.8333, 0.1288], ["C", 0.5, 0.3333, 0.1288], ["C", 0.6667, 0.6667, 0.1288], ["C", 0.8333, 0.0, 0.1288], ["C", 0.6667, 0.1667, 0.1288], ["C", 0.8333, 0.5, 0.1288], ["C", 0.0, 0.8333, 0.1288], ["C", 0.0, 0.3333, 0.1288], ["Si", 0.1667, 0.6667, 0.1717], ["Si", 0.3333, 0.0, 0.1717], ["Si", 0.1667, 0.1667, 0.1717], ["Si", 0.3333, 0.5, 0.1717], ["Si", 0.5, 0.8333, 0.1717], ["Si", 0.5, 0.3333, 0.1717], ["Si", 0.6667, 0.6667, 0.1717], ["Si", 0.8333, 0.0, 0.1717], ["Si", 0.6667, 0.1667, 0.1717], ["Si", 0.8333, 0.5, 0.1717], ["Si", 0.0, 0.8333, 0.1717], ["Si", 0.0, 0.3333, 0.1717], ["C", 1.0, 0.5, 0.1859], ["C", 0.1667, 0.8333, 0.1859], ["C", 0.0, 0.0, 0.1859], ["C", 0.1667, 0.3333, 0.1859], ["C", 0.3333, 0.6667, 0.1859], ["C", 0.3333, 0.1667, 0.1859], ["C", 0.5, 0.5, 0.1859], ["C", 0.6667, 0.8333, 0.1859], ["C", 0.5, 1.0, 0.1859], ["C", 0.6667, 0.3333, 0.1859], ["C", 0.8333, 0.6667, 0.1859], ["C", 0.8333, 0.1667, 0.1859], ["Si", 1.0, 0.5, 0.2289], ["Si", 0.1667, 0.8333, 0.2289], ["Si", 0.0, 0.0, 0.2289], ["Si", 0.1667, 0.3333, 0.2289], ["Si", 0.3333, 0.6667, 0.2289], ["Si", 0.3333, 0.1667, 0.2289], ["Si", 0.5, 0.5, 0.2289], ["Si", 0.6667, 0.8333, 0.2289], ["Si", 0.5, 1.0, 0.2289], ["Si", 0.6667, 0.3333, 0.2289], ["Si", 0.8333, 0.6667, 0.2289], ["Si", 0.8333, 0.1667, 0.2289], ["C", 0.1667, 0.6667, 0.2432], ["C", 0.3333, 0.0, 0.2432], ["C", 0.1667, 0.1667, 0.2432], ["C", 0.3333, 0.5, 0.2432], ["C", 0.5, 0.8333, 0.2432], ["C", 0.5, 0.3333, 0.2432], ["C", 0.6667, 0.6667, 0.2432], ["C", 0.8333, 0.0, 0.2432], ["C", 0.6667, 0.1667, 0.2432], ["C", 0.8333, 0.5, 0.2432], ["C", 0.0, 0.8333, 0.2432], ["C", 0.0, 0.3333, 0.2432], ["H", 0.1667, 0.6667, 0.2676], ["H", 0.3333, 0.0, 0.2676], ["H", 0.1667, 0.1667, 0.2676], ["H", 0.3333, 0.5, 0.2676], ["H", 0.5, 0.8333, 0.2676], ["H", 0.5, 0.3333, 0.2676], ["H", 0.6667, 0.6667, 0.2676], ["H", 0.8333, 0.0, 0.2676], ["H", 0.6667, 0.1667, 0.2676], ["H", 0.8333, 0.5, 0.2676], ["H", 0.0, 0.8333, 0.2676], ["H", 0.0, 0.3333, 0.2676], ["Ga", 0.3409, 0.7909, 0.7597], ["O", 0.8331, 0.6766, 0.6606], ["O", 0.3714, 0.6547, 0.8227], ["O", 0.1482, 0.8109, 0.6612], ["O", 0.7429, 0.519, 0.907], ["Ga", 0.6629, 0.1823, 0.677], ["Hf", 0.8991, 0.9196, 0.8638], ["O", 0.1621, 0.8171, 0.9649], ["O", 0.5186, 0.4212, 0.8555], ["O", 0.8979, 0.2428, 0.841], ["N", 0.147, 0.7734, 0.8438], ["O", 0.1615, 0.9845, 0.7152], ["Hf", 0.6545, 0.3652, 0.8775], ["O", 0.3446, 0.1716, 0.963], ["O", 0.5314, 0.1327, 0.7694], ["Hf", 0.8473, 0.9832, 0.9347], ["Hf", 0.4506, 0.3926, 0.7443], ["O", 0.276, 0.1727, 0.7566], ["O", 0.8951, 0.8465, 0.9061], ["O", 0.4895, 0.268, 0.717], ["O", 0.8373, 0.1553, 0.9616], ["O", 0.7097, 0.9581, 0.7122], ["Hf", 0.0679, 0.8477, 0.9303], ["Hf", 0.9926, 0.5377, 0.7542], ["N", 0.3578, 0.1688, 0.8248], ["Hf", 0.3686, 0.0579, 0.7338], ["O", 0.0304, 0.1622, 0.7154], ["O", 0.6303, 0.5531, 0.7228], ["O", 0.0767, 0.669, 0.9073], ["N", 0.3359, 0.6714, 0.6638], ["O", 0.9536, 0.6974, 0.7759], ["Ga", 0.6886, 0.505, 0.9456], ["Hf", 0.7937, 0.3372, 0.8094], ["Hf", 0.9888, 0.817, 0.6885], ["O", 0.0874, 0.4774, 0.7194], ["Ga", 0.0252, 0.6038, 0.8657], ["O", 0.995, 0.4956, 0.8019], ["Hf", 0.6707, 0.7741, 0.7388], ["N", 0.8394, 0.0619, 0.8904], ["N", 0.8186, 0.1672, 0.6626], ["Ga", 0.8341, 0.3178, 0.9439], ["N", 0.6858, 0.4431, 0.7948], ["Ga", 0.1311, 0.3457, 0.7368], ["N", 0.2323, 0.3496, 0.9002], ["N", 0.5431, 0.8646, 0.7642], ["Ga", 0.3208, 0.7875, 0.8414], ["N", 0.6718, 0.8364, 0.9589], ["O", 0.322, 0.8312, 0.7172], ["Ga", 0.1736, 0.192, 0.6822], ["Ga", 0.6016, 0.4346, 0.6876], ["Ga", 0.4309, 0.0526, 0.8067], ["N", 0.6629, 0.319, 0.9586], ["Ga", 0.7829, 0.6405, 0.8003], ["O", 0.8325, 0.0027, 0.7606], ["Hf", 0.0909, 0.846, 0.8052], ["O", 0.6365, 0.2261, 0.8408], ["O", 0.8777, 0.8397, 0.7237], ["N", 0.9908, 0.4844, 0.9629], ["O", 0.3165, 0.1717, 0.6616], ["N", 0.0163, 0.9926, 0.9581], ["Ga", 0.3644, 0.5256, 0.6841], ["O", 0.4423, 0.2757, 0.9061], ["Hf", 0.2164, 0.2139, 0.7991], ["Hf", 0.4605, 0.1114, 0.9305], ["Hf", 0.6974, 0.0995, 0.7515], ["O", 0.6609, 0.8482, 0.6601], ["Hf", 0.1712, 0.4776, 0.8111], ["O", 0.5651, 0.0779, 0.7129], ["Hf", 0.1418, 0.6316, 0.6875], ["O", 0.8414, 0.4726, 0.8537], ["O", 0.1701, 0.3351, 0.9638], ["N", 0.6643, 0.3424, 0.6624], ["Hf", 0.5031, 0.863, 0.691], ["O", 0.2083, 0.6038, 0.7695], ["N", 0.2728, 0.9114, 0.7776], ["O", 0.9582, 0.3555, 0.91], ["O", 0.7479, 0.1309, 0.7965], ["O", 0.6209, 0.1662, 0.8984], ["N", 0.0929, 0.2986, 0.779], ["O", 0.4929, 0.0013, 0.9622], ["O", 0.4041, 0.4205, 0.7882], ["Hf", 0.0344, 0.2785, 0.8767], ["N", 0.0011, 0.0062, 0.6641], ["Hf", 0.1334, 0.541, 0.9313], ["O", 0.4988, 0.0011, 0.6585], ["Ga", 0.5132, 0.3668, 0.8147], ["O", 0.2123, 0.3327, 0.8367], ["N", 0.0397, 0.0081, 0.7947], ["Hf", 0.033, 0.0215, 0.7456], ["O", 0.8441, 0.6672, 0.9629], ["O", 0.4876, 0.6875, 0.7133], ["N", 0.5064, 0.5009, 0.9583], ["O", 0.1808, 0.3467, 0.6596], ["N", 0.7555, 0.9353, 0.833], ["Ga", 0.8886, 0.0663, 0.8012], ["Hf", 0.3098, 0.2562, 0.8686], ["O", 0.0919, 0.0932, 0.8641], ["Hf", 0.7006, 0.0816, 0.8571], ["N", 0.3209, 0.6509, 0.9582], ["Ga", 0.8402, 0.0207, 0.6788], ["O", 0.26, 0.9882, 0.9131], ["O", 0.5012, 0.5012, 0.6612], ["N", 0.3005, 0.3821, 0.7145], ["O", 0.8306, 0.3322, 0.754], ["N", 0.4964, 0.9441, 0.8323], ["O", 0.0082, 0.6675, 0.7155], ["Ga", 0.5003, 0.676, 0.9498], ["O", 0.8872, 0.7631, 0.8329], ["Hf", 0.5704, 0.8117, 0.8071], ["Hf", 0.317, 0.3227, 0.9387], ["O", 0.668, 0.7098, 0.7832], ["O", 0.1202, 0.4959, 0.8587], ["O", 0.0032, 0.5043, 0.6585]]}, "definitions": "The barrier for holes is the channel's valence edge less the insulator's, and that for electrons is the insulator's conduction edge less the channel's. By our own rule, the glass's valence edge passes over one filled level for every 20 anions, which in oxides usually puts it 0.2 to 0.7 eV under the highest, and with nitrogen can put it further. Its conduction edge passes over up to as many empty levels that are spread over fewer than ten atoms.", "run_times": ["r²SCAN and HSE06 on the channel's crystal (8 atoms): 8 s on 16 vCPUs (Intel Xeon).", "melt, quench and vibrations of the glass with PET-MAD, 6 runs (110 atoms): 937 to 1,235 s each on 4 vCPUs (Intel Xeon).", "r²SCAN relaxation of the glass in the DFT code, 6 runs (110 atoms): 159 to 661 s each on 16 vCPUs (AMD EPYC, Intel Xeon).", "levels of the glass in the DFT code, once with HSE06 and twice with dielectric-dependent PBE0, 6 runs (110 atoms): 504 to 989 s each on 16 vCPUs (AMD EPYC, Intel Xeon).", "melt and quench of the insulator on the channel with PET-MAD, 10 runs (281 atoms): 1,004 to 1,650 s each on 16 vCPUs (AMD EPYC).", "r²SCAN relaxation of the stack in the DFT code, 10 runs (377 atoms): 273 to 536 s each on 16 vCPUs (AMD EPYC, Intel Xeon)."]}